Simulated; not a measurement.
{"formula": "NaCuRhCl6", "space_group": "C2/c", "property": "Bader charges", "method": {"name": "r²SCAN+U (U = 3 eV on Cu), with Bader's analysis of the density", "program": "our DFT code", "known_error": "In our tests on over 100 crystals, our DFT code's and VASP's mean charges of an element differed by 0.01 e in the median, and by about 0.3 e at most, in perchlorates, where our DFT code's match a calculation with all the electrons."}, "notes": ["A Bader charge is not an oxidation state: in a salt it's usually smaller, and in an alloy it also counts how the atoms share the space.", "Our own script averages the atoms' charges, and gives any maximum of the density on a bond between two like atoms of a non-metal or metalloid to those atoms.", "The remaining notes are on the crystal's structure and ground state.", "In our tests on five chlorides and bromides, the gap in r²SCAN with a U was up to 1.5 eV too narrow.", "r²SCAN+U can choose the wrong magnetic order, or give one to a crystal that really has none.", "Where Cu is beyond divalent, the gap and the moments can be false: r²SCAN with a U gave both to LaCuO₃, whose films are paramagnetic metals (Wang et al., arXiv:2504.07369, 2025).", "With a U, an order of the d orbitals can distort a crystal far more than it really does."], "caution": "The crystal's structure or ground state is in some doubt; see the notes after the results.", "values": {"mean_charges_e": {"Na": 0.89, "Cu": 1.05, "Rh": 1.05, "Cl": -0.5}, "mean_basin_volumes_Å3": {"Na": 9.6, "Cu": 10.5, "Rh": 13.2, "Cl": 28.0}}, "structure": {"cell": {"a": 6.084, "b": 10.871, "c": 12.215, "beta": 91.14}, "sites": [["Na", "4a", 0, 0, 0], ["Cu", "4e", 0, 0.3283, 0.25], ["Rh", "4e", 0, 0.6649, 0.25], ["Cl", "8f", 0.1431, 0.4914, 0.6423], ["Cl", "8f", 0.1821, 0.1842, 0.6453], ["Cl", "8f", 0.1894, 0.1765, 0.1336]], "relaxed_in": "r²SCAN+U (U = 3 eV on Cu)", "starting_structure": "a calculated one from the Alexandria database"}, "ground_state": {"method": "r²SCAN+U", "program": "our DFT code", "energy_above_hull_meV_per_atom": 34, "magnetic_order": "antiferromagnetic", "kind_of_order_is_decided_in_this_method": false}, "notes_on_the_results": {"notes": ["The remaining notes are on the crystal's structure and ground state.", "The crystal's relaxation began in space group P-31c with 18 atoms in the primitive cell, and didn't keep that symmetry.", "The magnetic order is undecided, since the lowest states are too close to rank with confidence.", "The gap depends on the order: in r²SCAN+U and on the same k-points, another state, with a net moment of 1.0 μB per formula unit, has a gap that is 0.06 eV narrower."]}, "run_times": {"this_property": ["Our DFT code, r²SCAN+U single point with Bader charges (18 atoms, 108 k-points, spin-polarised): 87 s on 16 vCPUs (Intel Xeon)."]}}